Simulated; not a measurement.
{"formula": "K3Ac3US8", "space_group": "R-3m", "property": "effective masses", "method": {"name": "r²SCAN+rVV10 without spin–orbit coupling or phonons, as the bare bands' conductivity masses, averaged over each edge's carriers at 300 K", "program": "The DFT code and BoltzTraP2 26.3.1"}, "notes": ["A carrier's mass is the harmonic mean over directions.", "The distance to the next band is the least at one k-point, among the states within 0.1 eV of the edge.", "The masses are averaged over magnetic domains.", "The moments are held in their order, which a real crystal may have lost at 300 K. Another order, even of nearly the same energy, can halve or double a heavy mass.", "Values are capped at 50 mₑ. A heavier mass is only rough, and the interpolation's noise can make it far too light.", "In reality an actinide's 5f bands are much changed by spin–orbit coupling and by correlation, which are left out, so the figures for any edge that is made of them are only a rough guide.", "The remaining notes are on the crystal's structure and ground state.", "A partly filled 5f shell has several states in r²SCAN, and a calculation can end in one that is up to 0.1 eV per atom above the lowest, with another gap and another ranking of the magnetic orders.", "The ground state's moments on uranium are the spins alone, without the orbital moments that spin–orbit coupling brings. The real moments on uranium, and their order, may be quite different, or they may vanish.", "r²SCAN puts the filled 5f levels of uranium too high and the empty ones too low, so the real gap may be much wider than r²SCAN's.", "r²SCAN+rVV10 can choose the wrong magnetic order, or give one to a crystal that really has none."], "caution": "Some of these results are doubtful; see the notes after them.", "structure": {"cell": {"a": 8.691, "c": 21.882}, "sites": [["K", "9d", 0.5, 0, 0.5], ["Ac", "9e", 0.5, 0, 0], ["U", "3a", 0, 0, 0], ["S", "6c", 0, 0, 0.2602], ["S", "18h", 0.1538, 0.8462, 0.0675]], "relaxed_in": "r²SCAN+rVV10", "starting_structure": "a calculated one from the Alexandria database"}, "values": {"electron_mass_mₑ": 31, "electron_masses_by_direction_mₑ": {"in the ab plane": 21, "along c": "over 50"}, "electron_density_of_states_mass_mₑ": 11, "effective_density_of_conduction_states_at_300_K_per_cm3": 8.6e+20, "distance_to_the_next_conduction_band_of_its_spin_eV": 0.11, "hole_mass_mₑ": 28, "hole_masses_by_direction_mₑ": {"in the ab plane": 20, "along c": "over 50"}, "hole_density_of_states_mass_mₑ": 11, "effective_density_of_valence_states_at_300_K_per_cm3": 8.7e+20, "distance_to_the_next_valence_band_of_its_spin_eV": 0.06}, "ground_state": {"method": "r²SCAN+rVV10", "program": "dft", "energy_above_hull_meV_per_atom": 54, "magnetic_order": "antiferromagnetic", "kind_of_order_is_decided_in_this_method": false}, "notes_on_the_results": {"notes": ["Electrons: 20.7 mₑ in the ab plane and 1100 along c, with a harmonic mean of 30.8. Their density-of-states mass, with all bands and valleys, is 10.5 mₑ. At the edge's own wavevector, the next band of its spin lies 0.25 eV higher. Among the states within 0.1 eV of the edge, that vertical distance falls to about 0.11 eV.", "Holes: 19.9 mₑ in the ab plane and 210 along c, with a harmonic mean of 28.5. Their density-of-states mass, with all bands and valleys, is 10.6 mₑ. At the edge's own wavevector, the next band of its spin lies 0.06 eV lower. Among the states within 0.1 eV of the edge, that vertical distance is no smaller.", "The gap of these bands, 0.96 eV, is well under HSE06's, 2.88, so their edges may be other states than the real ones, or have other shapes.", "The magnetic cell is twice as large as the crystal's primitive cell. That folds the bands, so the next band can be the same one, brought from another wavevector."], "on_the_method": {"known_error": "We have no test on magnets or on bands as narrow as its electrons' and holes', whose masses depend strongly on the functional, and whose real carriers often hop as small polarons."}}, "run_times": {"this_property": ["r²SCAN+rVV10 single point with band energies, with its SCF unconverged, 4 runs (30 atoms, 60 k-points, spin-polarised): from 19 min (bands at 47 k-points) to 34 min (bands at 320 k-points) on 16 vCPUs (Intel Xeon), summing to 1.8 h.", "r²SCAN+rVV10 single point with band energies, 4 runs (30 atoms, 60 k-points, spin-polarised): from 26 min to 34 min (both of those: bands at 320 k-points) on 32 vCPUs (Intel Xeon), summing to 2.0 h.", "BoltzTraP2, band interpolation and Boltzmann transport (30 atoms, 10 bands, 45 irreducible k-points): 3 s on 4 vCPUs (AMD EPYC).", "Together these used 92 vCPU-hours."]}}